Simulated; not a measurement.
{"formula": "ScZrSeS", "space_group": "R3m", "property": "relaxed structure and formation energy", "method": {"name": "r²SCAN", "program": "dft", "known_error": "On compounds other than oxides and halides in our tests, it missed measured formation enthalpies by 0.06 eV per atom and volumes by 1.6% on average. Its competing phases and elements may have used any of our builds. Put on one zero, their energies agreed within 0.13 meV per atom in nine of ten, but about one magnetic run in fifty ended in another state."}, "notes": ["A learned potential took the relaxation's first steps, and DFT finished it. No distortion of lower symmetry was looked for, except any that an order of spins or orbitals brings, so the crystal may be unstable against one.", "The hull is built from a list of measured and predicted phases of these elements, in the same method. Most of those were relaxed by a learned potential and then loosely by DFT, which in a few left the potential's cell as it was.", "In our tests the cohesive energies of 22 transition metals missed by 0.4 eV per atom on average, and a compound carries its elements' errors in proportion.", "The states at the Fermi level are averaged over about 0.1 eV.", "Our list of phases has no other structure of this formula, so none was compared."], "structure": {"cell": {"a": 3.636, "c": 19.854}, "sites": [["Sc", "3a", 0, 0, 0], ["Zr", "3a", 0, 0, 0.181], ["Se", "3a", 0, 0, 0.4212], ["S", "3a", 0, 0, 0.5921]], "relaxed_in": "r²SCAN", "before_relaxation": {"source": "a calculated one from the Alexandria database", "space_group": "R3m", "cell": {"a": 3.659, "c": 19.788}, "sites": [["Sc", "3a", 0, 0, 0], ["Zr", "3a", 0, 0, 0.1837], ["Se", "3a", 0, 0, 0.4228], ["S", "3a", 0, 0, 0.5934]]}}, "values": {"formation_energy_eV_per_atom": -1.751, "energy_above_hull_meV_per_atom": 111, "cohesive_energy_eV_per_atom": 5.55, "band_gap_eV": 0.0, "states_at_fermi_level_per_eV_per_atom": 0.79, "unenhanced_sommerfeld_coefficient_mJ_per_K2_per_mol_of_atoms": 1.86, "density_g_per_cm3": 5.42, "volume_Å3_per_atom": 18.94, "magnetic_order": "none", "dimensions_of_bonding": 3, "is_polar": true, "nearest_neighbours_Å": {"Sc–S": 2.57, "Zr–S": 2.61, "Sc–Se": 2.73}, "neighbours": {"Sc": "3 S at 2.57 Å, 3 Se at 2.73 Å, 4 Zr (1 at 3.59 and 3 at 3.68 Å) and 6 Sc at 3.64 Å [ScS₃Se₃ octahedron, angles 84 to 93°]", "Zr": "3 S at 2.61 Å, 3 Se at 2.80 Å, 4 Sc (1 at 3.59 and 3 at 3.68 Å) and 6 Zr at 3.64 Å [ZrS₃Se₃ trigonal prism]", "Se": "3 Sc at 2.73 Å and 3 Zr at 2.80 Å", "S": "3 Sc at 2.57 Å and 3 Zr at 2.61 Å"}, "lowest_mixture_of_other_formulas": [{"formula": "Sc2SeS", "space_group": "P6_3/mmc", "share_of_atoms": 0.5, "formation_energy_eV_per_atom": -2.017, "structure_is_by_analogy": true}, {"formula": "ZrS", "space_group": "P-6m2", "share_of_atoms": 0.25, "formation_energy_eV_per_atom": -1.859, "structure_is_by_analogy": true}, {"formula": "ZrSe", "space_group": "P-6m2", "share_of_atoms": 0.25, "formation_energy_eV_per_atom": -1.554, "structure_is_from": "the Materials Project"}], "energy_above_that_mixture_meV_per_atom": 111}, "notes_on_the_results": {"notes": ["Through its 3 Se and 3 S, Sc shares a face with 1 Zr, edges with 6 Sc and 3 Zr, and corners with 9 Zr. Through its 3 Se and 3 S, Zr shares a face with 1 Sc, edges with 3 Sc and 6 Zr, and corners with 9 Sc.", "The formation energy is relative to hcp Sc (ferromagnetic in r²SCAN, unlike the real metal; the moments lower that metal by about 40 meV per Sc atom), ω-Zr (lower in r²SCAN than its usual form), trigonal Se and orthorhombic S₈.", "No lower state came from starting with parallel or opposed spins."]}, "run_times": {"relaxation_and_ground_state": ["The learned potential PET-MAD, first guess at the structure, which DFT may not use (4 atoms): 9 s on 4 vCPUs (AMD EPYC).", "r²SCAN single point, 7 runs: from 6 s (4 atoms, 500 k-points, light settings) to 15 s (8 atoms, 256 k-points, spin-polarised, light settings) on 4 vCPUs, summing to 63 s.", "r²SCAN single point, 2 runs (8 atoms, spin-polarised, light settings): 8 s (256 k-points) and 11 s (250 k-points) on 16 vCPUs (AMD EPYC).", "r²SCAN relaxation (4 atoms, 500 k-points, 6 steps): 11 s on 4 vCPUs (Intel Xeon).", "r²SCAN relaxation (4 atoms, 2,916 k-points, 6 steps): 20 s on 16 vCPUs (AMD EPYC).", "r²SCAN single point with band energies (4 atoms, 578 k-points, bands at 300 k-points): 13 s on 4 vCPUs (AMD EPYC).", "Together these used 17 vCPU-minutes."]}}